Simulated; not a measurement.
{"material": "AgMg(110) on Ta₂Si(112) (CuAl₂ structure)", "family": "metal films on silicides and a germanide", "design": {"metal": "AgMg(110)", "substrate": "Ta2Si(112)"}, "interface": "AgMg(110) on Ta₂Si(112) (CuAl₂ structure)", "metal_structure": "caesium chloride", "model": "A clean film on a clean face, at 0 K. It is strained to a common cell with at least six of its atoms to a layer, and never to a smaller one or a multiple of that, even where the two lattices match, so it usually meets the face at many different sites. The work of adhesion is the work to part them, or twice the metal's surface energy if that is less. The contact angle follows from it by the Young–Dupré equation.", "method": "r²SCAN+rVV10 with PAW at 450 eV, in the DFT code. The learned potential PET-MAD searched for the face's reconstruction and the film's placing, and DFT relaxed the lowest that it found, with the ceramic's lower half held and the film's outer layers rigid. There is no dipole correction. Each material's crystal and surface energy, and an insulator's band edges, were calculated once beforehand, and aren't among this design's timed runs.", "check_against_measurements": {"summary": "No measurement of wetting was found for these crystals, so the values are unchecked. On insulating oxides and halides, the same method's changes were 0.73 J/m² off, against 0.84 for predicting none.", "properties": {}}, "warnings": ["The film is perfectly ordered, and none of its elements is let gather at a face. Its contact angle is only formal."], "work_of_adhesion_J_per_m2": 2.18, "work_to_part_J_per_m2": 2.38, "work_to_part_before_sides_relax_J_per_m2": 2.69, "work_to_part_by_PET_MAD_J_per_m2": 2.16, "given_back_as_sides_relax_J_per_m2": {"film": 0.23, "ceramic": 0.08}, "contact_angle_degrees": 0, "metal_surface_energy_J_per_m2": 1.09, "ceramic_surface_energy_mean_of_both_faces_J_per_m2": 2.95, "first_layer_above_highest_ceramic_atom_angstrom": 2.12, "first_layer_to_nearest_ceramic_atom": {"Ag–Ta": {"least_angstrom": 2.87, "mean_angstrom": 3.05, "film_atoms": 6, "film_atoms_near_the_least": 4, "near_means_within_angstrom": 0.35}, "Ag–Si": {"least_angstrom": 2.63, "mean_angstrom": 2.9, "film_atoms": 6, "film_atoms_near_the_least": 4, "near_means_within_angstrom": 0.35}, "Mg–Ta": {"least_angstrom": 2.8, "mean_angstrom": 2.95, "film_atoms": 6, "film_atoms_near_the_least": 6, "near_means_within_angstrom": 0.35}, "Mg–Si": {"least_angstrom": 2.88, "mean_angstrom": 3.5, "film_atoms": 6, "film_atoms_near_the_least": 3, "near_means_within_angstrom": 0.35}}, "in_the_top_angstrom_of_a_cell_of_the_bare_face": "4 Ta and 2 Si", "area_angstrom2": 87.5, "film_principal_strains": [0.0196, -0.0642], "angle_as_laid_between_film_shortest_in_plane_bond_and_face_shortest_repeat_degrees": 52.4, "k_mesh": [3, 3, 1], "crystals": ["Ta₂Si is indexed in I4/mcm, with a = 6.153 Å, c = 5.041 Å, as DFT relaxed it. It started from the Materials Project's entry mp-2783, which PET-MAD relaxed first.", "AgMg is indexed in Pm-3m, with a = 3.288 Å, as DFT relaxed it. It started from the Crystallography Open Database's entry 1509456, which PET-MAD relaxed first."], "structure_relaxed_by_PET_MAD": {"cell_angstrom": [[-8.702, 0.0, 0.0], [0.0, -10.056, 0.0], [0.0, 0.0, 27.449]], "elements": ["Ta", "Ta", "Ta", "Ta", "Ta", "Ta", "Si", "Si", "Si", "Si", "Ta", "Ta", "Ta", "Ta", "Si", "Si", "Ta", "Ta", "Ta", "Ta", "Si", "Si", "Ta", "Ta", "Ta", "Ta", "Ta", "Ta", "Si", "Si", "Si", "Si", "Ta", "Ta", "Ta", "Ta", "Ta", "Ta", "Si", "Si", "Ta", "Ta", "Ta", "Ta", "Si", "Si", "Ta", "Ta", "Mg", "Mg", "Mg", "Mg", "Mg", "Mg", "Ag", "Ag", "Ag", "Ag", "Ag", "Ag", "Mg", "Mg", "Mg", "Mg", "Mg", "Mg", "Ag", "Ag", "Ag", "Ag", "Ag", "Ag", "Mg", "Mg", "Mg", "Mg", "Mg", "Mg", "Ag", "Ag", "Ag", "Ag", "Ag", "Ag", "Mg", "Mg", "Mg", "Mg", "Mg", "Mg", "Ag", "Ag", "Ag", "Ag", "Ag", "Ag"], "positions_angstrom": [[-6.525, -4.421, 5.5], [-6.525, -9.449, 5.5], [-0.762, -0.516, 5.949], [-0.762, -5.545, 5.949], [-3.586, -0.515, 5.953], [-3.586, -5.543, 5.953], [-4.317, -3.073, 5.599], [-4.317, -8.101, 5.599], [-0.033, -3.074, 5.601], [-0.033, -8.103, 5.601], [-6.526, -1.881, 6.502], [-6.526, -6.91, 6.502], [-2.176, -3.156, 7.152], [-2.176, -8.184, 7.152], [-0.003, -1.888, 7.974], [-0.003, -6.916, 7.974], [-5.096, -4.37, 7.954], [-5.096, -9.398, 7.954], [-7.957, -4.37, 7.955], [-7.957, -9.398, 7.955], [-4.348, -1.888, 7.974], [-4.348, -6.916, 7.974], [-2.175, -0.586, 8.684], [-2.175, -5.614, 8.684], [-6.526, -1.963, 9.443], [-6.526, -6.991, 9.471], [-0.787, -3.179, 10.122], [-0.775, -8.2, 10.15], [-4.378, -0.627, 10.114], [-4.37, -5.667, 10.161], [-8.677, -0.626, 10.112], [-8.684, -5.666, 10.16], [-3.568, -3.18, 10.123], [-3.579, -8.202, 10.148], [-6.528, -4.357, 10.962], [-6.527, -9.388, 10.979], [-2.174, -0.681, 11.522], [-2.174, -5.704, 11.618], [-8.696, -4.457, 12.464], [-8.697, -9.526, 12.489], [-5.117, -1.956, 12.206], [-5.085, -6.992, 12.338], [-7.939, -1.953, 12.204], [-7.967, -6.987, 12.338], [-4.36, -4.461, 12.464], [-4.36, -9.53, 12.488], [-2.18, -3.068, 12.72], [-2.18, -8.194, 12.661], [-10.874, -10.511, 14.574], [-15.228, -10.24, 14.318], [-10.875, -13.657, 15.461], [-15.228, -13.76, 14.189], [-10.878, -16.697, 14.994], [-15.224, -16.981, 14.936], [-13.062, -12.144, 14.992], [-8.689, -12.147, 14.989], [-13.082, -15.251, 15.02], [-8.671, -15.258, 15.02], [-12.914, -18.503, 14.924], [-8.839, -18.495, 14.922], [-13.074, -10.282, 17.2], [-8.675, -10.281, 17.198], [-13.055, -13.612, 17.398], [-8.695, -13.612, 17.398], [-13.116, -17.0, 17.321], [-8.632, -17.001, 17.321], [-10.876, -11.809, 17.342], [-15.227, -11.974, 16.98], [-10.875, -15.42, 17.425], [-15.227, -15.181, 17.094], [-10.875, -18.688, 17.115], [-15.225, -18.77, 17.006], [-10.874, -10.275, 19.624], [-15.224, -10.275, 19.624], [-10.874, -13.627, 19.624], [-15.224, -13.627, 19.624], [-10.874, -16.979, 19.624], [-15.224, -16.979, 19.624], [-13.049, -11.951, 19.624], [-8.698, -11.951, 19.624], [-13.049, -15.303, 19.624], [-8.698, -15.303, 19.624], [-13.049, -18.656, 19.624], [-8.698, -18.656, 19.624], [-13.049, -10.275, 21.949], [-8.698, -10.275, 21.949], [-13.049, -13.627, 21.949], [-8.698, -13.627, 21.949], [-13.049, -16.979, 21.949], [-8.698, -16.979, 21.949], [-10.874, -11.951, 21.949], [-15.224, -11.951, 21.949], [-10.874, -15.303, 21.949], [-15.224, -15.303, 21.949], [-10.874, -18.656, 21.949], [-15.224, -18.656, 21.949]]}, "structure_relaxed_by_DFT": {"cell_angstrom": [[-8.702, 0.0, 0.0], [0.0, -10.056, 0.0], [0.0, 0.0, 27.449]], "elements": ["Ta", "Ta", "Ta", "Ta", "Ta", "Ta", "Si", "Si", "Si", "Si", "Ta", "Ta", "Ta", "Ta", "Si", "Si", "Ta", "Ta", "Ta", "Ta", "Si", "Si", "Ta", "Ta", "Ta", "Ta", "Ta", "Ta", "Si", "Si", "Si", "Si", "Ta", "Ta", "Ta", "Ta", "Ta", "Ta", "Si", "Si", "Ta", "Ta", "Ta", "Ta", "Si", "Si", "Ta", "Ta", "Mg", "Mg", "Mg", "Mg", "Mg", "Mg", "Ag", "Ag", "Ag", "Ag", "Ag", "Ag", "Mg", "Mg", "Mg", "Mg", "Mg", "Mg", "Ag", "Ag", "Ag", "Ag", "Ag", "Ag", "Mg", "Mg", "Mg", "Mg", "Mg", "Mg", "Ag", "Ag", "Ag", "Ag", "Ag", "Ag", "Mg", "Mg", "Mg", "Mg", "Mg", "Mg", "Ag", "Ag", "Ag", "Ag", "Ag", "Ag"], "positions_angstrom": [[-6.525, -4.421, 5.5], [-6.525, -9.449, 5.5], [-0.762, -0.516, 5.949], [-0.762, -5.545, 5.949], [-3.586, -0.515, 5.953], [-3.586, -5.543, 5.953], [-4.317, -3.073, 5.599], [-4.317, -8.101, 5.599], [-0.033, -3.074, 5.601], [-0.033, -8.103, 5.601], [-6.526, -1.881, 6.502], [-6.526, -6.91, 6.502], [-2.176, -3.156, 7.152], [-2.176, -8.184, 7.152], [-0.003, -1.888, 7.974], [-0.003, -6.916, 7.974], [-5.096, -4.37, 7.954], [-5.096, -9.398, 7.954], [-7.957, -4.37, 7.955], [-7.957, -9.398, 7.955], [-4.348, -1.888, 7.974], [-4.348, -6.916, 7.974], [-2.175, -0.586, 8.684], [-2.175, -5.614, 8.684], [-6.526, -1.93, 9.451], [-6.527, -6.956, 9.478], [-0.756, -3.168, 10.135], [-0.749, -8.196, 10.148], [-4.366, -0.612, 10.139], [-4.358, -5.651, 10.181], [-8.686, -0.612, 10.139], [-8.694, -5.651, 10.182], [-3.593, -3.167, 10.134], [-3.6, -8.194, 10.148], [-6.526, -4.356, 10.926], [-6.526, -9.398, 10.944], [-2.175, -0.641, 11.558], [-2.176, -5.651, 11.662], [-8.674, -4.425, 12.45], [-8.678, -9.488, 12.477], [-5.106, -1.916, 12.224], [-5.106, -6.955, 12.328], [-7.942, -1.917, 12.223], [-7.947, -6.956, 12.328], [-4.378, -4.424, 12.448], [-4.372, -9.486, 12.476], [-2.176, -3.036, 12.728], [-2.174, -8.151, 12.638], [-10.876, -10.485, 14.571], [-15.226, -10.248, 14.366], [-10.874, -13.69, 15.46], [-15.226, -13.767, 14.225], [-10.874, -16.703, 14.994], [-15.226, -16.995, 14.934], [-13.018, -12.157, 14.979], [-8.732, -12.155, 14.979], [-13.08, -15.276, 14.953], [-8.669, -15.277, 14.953], [-12.914, -18.504, 14.899], [-8.836, -18.505, 14.899], [-13.078, -10.293, 17.188], [-8.67, -10.293, 17.188], [-13.051, -13.624, 17.39], [-8.698, -13.623, 17.39], [-13.131, -16.995, 17.305], [-8.617, -16.996, 17.304], [-10.875, -11.819, 17.349], [-15.225, -11.998, 16.893], [-10.874, -15.433, 17.446], [-15.226, -15.154, 17.043], [-10.874, -18.693, 17.1], [-15.225, -18.781, 17.031], [-10.874, -10.282, 19.611], [-15.225, -10.282, 19.611], [-10.874, -13.634, 19.611], [-15.225, -13.634, 19.611], [-10.874, -16.986, 19.611], [-15.225, -16.986, 19.611], [-13.05, -11.958, 19.611], [-8.699, -11.958, 19.611], [-13.05, -15.31, 19.611], [-8.699, -15.31, 19.611], [-13.05, -18.662, 19.611], [-8.699, -18.662, 19.611], [-13.05, -10.282, 21.936], [-8.699, -10.282, 21.936], [-13.05, -13.634, 21.936], [-8.699, -13.634, 21.936], [-13.05, -16.986, 21.936], [-8.699, -16.986, 21.936], [-10.874, -11.958, 21.936], [-15.225, -11.958, 21.936], [-10.874, -15.31, 21.936], [-15.225, -15.31, 21.936], [-10.874, -18.662, 21.936], [-15.225, -18.662, 21.936]]}, "work_of_adhesion_is_capped": "The calculated work to part is larger than the metal's own work of cohesion, so the work of adhesion is the latter. The work to part is the interface's, and a margin of under about 0.1 J/m² doesn't settle which would break first.", "run_times": ["search of a film's placings with PET-MAD (96 atoms): 66 s on 16 vCPUs (AMD EPYC).", "r²SCAN+rVV10 relaxation of a slab, 5 runs (48 to 96 atoms): 36 to 284 s each on 16 vCPUs (AMD EPYC, Intel Xeon)."]}